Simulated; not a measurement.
{"formula": "Cu3Mg(OH)6Cl2", "space_group": "P-3m1", "property": "sound speeds, the Debye temperature, and rough estimates of the thermal conductivity", "method": {"name": "Christoffel's equation for sound, starting from the crystal as relaxed in PBEsol", "program": "dft", "run_in": "PBEsol", "by_quantity": ["Debye temperature, longitudinal speed of sound, transverse speed of sound: PBEsol, from the elastic constants"], "in_general": "The elastic constants, from strained cells in the ground state's own method, give the speeds and the Debye temperature. Cahill's model gives the conductivity of a glass, and Slack's formula a rough one for the crystal, with no scattering calculated and the anharmonicity guessed from Poisson's ratio. In our test on 51 measured crystals, with r²SCAN's elastic constants, Slack's was typically off by a factor of 2.6, either way. The ground state's own program gives the stresses. Our own scripts fit the elastic constants to them, and apply the published formulas.", "caveats": ["PBEsol has no long-range dispersion forces, so any speed that rests on contacts between neutral layers, chains or molecules is unsure."]}, "notes": ["PBEsol has no long-range dispersion forces, so any speed that rests on contacts between neutral layers, chains or molecules is unsure."], "values": {"longitudinal_sound_speed_of_a_polycrystal_in_km/s": 4.99, "shear_sound_speed_of_a_polycrystal_in_km/s": 2.8, "Debye_mean_of_the_sound_speeds_in_km/s": 3.09, "highest_sound_speed_in_any_direction_in_km/s": 5.55, "lowest_sound_speed_in_any_direction_in_km/s": 2.46, "acoustic_impedance_of_a_polycrystal_in_MRayl": 16.9, "Debye_temperature_from_the_elastic_constants_in_K": 419, "least_lattice_thermal_conductivity_at_300_K_by_Cahill's_model_in_W/(m_K)": 1.08, "lattice_thermal_conductivity_at_300_K_by_Slack's_formula_in_W/(m_K)": 2.1}, "structure": {"cell": {"a": 6.205, "c": 5.698}, "sites": [["Cu", "3e", 0.5, 0, 0], ["Mg", "1a", 0, 0, 0], ["O", "6i", 0.1763, 0.8237, 0.1577], ["H", "6i", 0.2045, 0.7955, 0.3235], ["Cl", "2d", "1/3", "2/3", 0.6153]], "relaxed_in": "PBEsol", "starting_structure": "a measured one from the Crystallography Open Database"}, "notes_on_the_results": {"notes": ["Sound, from the elastic constants by the DFT code's PBEsol: in a polycrystal 4.99 km/s lengthwise and 2.80 in shear, from a bulk modulus of 48.9 GPa, a shear modulus of 26.6 GPa and a density of 3.39 g/cm³. Its acoustic impedance is 16.9 MRayl.", "The three waves' speeds in km/s are 5.55, 3.16 and 2.46 along a; 4.43, 2.47 and 2.47 along c. Over all directions they range from 2.46 to 5.55.", "Debye temperature: 419 K, from a mean speed of 3.09 km/s, which is over the single crystal's directions and weights the slowest waves most.", "Cahill's model gives 1.08 W/(m K) at 300 K for the conductivity that its lattice would have as a glass, which is roughly the least that it could have.", "Slack's formula gives 2.1 W/(m K) at 300 K, for 18 atoms in the primitive cell and a Grüneisen parameter of 1.60, which is only guessed from Poisson's ratio, 0.27. No scattering of phonons was calculated."]}, "run_times": {"this_calculation": ["PBEsol relaxation in a fixed cell for the elastic constants, 9 runs (36 atoms, 144 k-points, spin-polarised): from 34 s (1 step) to 3.1 min (5 steps) on 16 vCPUs, summing to 15 min."]}}